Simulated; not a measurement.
{"formula": "Rb3Cd2PdF9", "space_group": "P-3m1", "property": "effective masses", "method": {"name": "r²SCAN without spin–orbit coupling or phonons, as the bare bands' conductivity masses, averaged over each edge's carriers at 300 K", "program": "The DFT code and BoltzTraP2 26.3.1"}, "notes": ["A carrier's mass is the harmonic mean over directions.", "The distance to the next band is the least at one k-point, among the states within 0.1 eV of the edge.", "The masses are averaged over magnetic domains.", "The moments are held in their order, which a real crystal may have lost at 300 K. Another order, even of nearly the same energy, can halve or double a heavy mass.", "Values are capped at 50 mₑ. A heavier mass is only rough, and the interpolation's noise can make it far too light.", "The remaining notes are on the crystal's structure and ground state.", "r²SCAN can choose the wrong magnetic order, or give one to a crystal that really has none."], "caution": "Some of these results are doubtful; see the notes after them.", "values": {"electron_mass_mₑ": 3.8, "electron_masses_by_direction_mₑ": {"in the ab plane": 2.6, "along c": "over 50"}, "electron_density_of_states_mass_mₑ": 7.1, "effective_density_of_conduction_states_at_300_K_per_cm3": 4.7e+20, "distance_to_the_next_conduction_band_of_its_spin_eV": 0.09, "hole_mass_mₑ": 1.7, "hole_masses_by_direction_mₑ": {"in the ab plane": 1.5, "along c": 2.3}, "hole_density_of_states_mass_mₑ": 3.1, "effective_density_of_valence_states_at_300_K_per_cm3": 1.4e+20, "distance_to_the_next_valence_band_of_its_spin_eV": 0.18}, "structure": {"cell": {"a": 6.198, "c": 7.596}, "sites": [["Rb", "1a", 0, 0, 0], ["Rb", "2d", "1/3", "2/3", 0.3375], ["Cd", "2d", "1/3", "2/3", 0.8315], ["Pd", "1b", 0, 0, 0.5], ["F", "3e", 0.5, 0, 0], ["F", "6i", 0.1653, 0.8347, 0.664]], "relaxed_in": "r²SCAN", "starting_structure": "a calculated one from the Alexandria database"}, "ground_state": {"method": "r²SCAN", "program": "dft", "energy_above_hull_meV_per_atom": 13, "magnetic_order": "antiferromagnetic"}, "notes_on_the_results": {"notes": ["Electrons: 2.57 mₑ in the ab plane and 130 along c, with a harmonic mean of 3.82. Their density-of-states mass, with all bands and valleys, is 7.07 mₑ. At the edge's own wavevector, the next band of its spin lies 0.24 eV higher. Among the states within 0.1 eV of the edge, that vertical distance falls to about 0.09 eV.", "The gap of these bands, 1.97 eV, is well under HSE06's, 3.65, so their edges may be other states than the real ones, or have other shapes.", "The magnetic cell is twice as large as the crystal's primitive cell. That folds the bands, so the next band can be the same one, brought from another wavevector.", "The remaining notes are on the crystal's structure and ground state.", "A non-collinear magnetic order, of which none was calculated, is likely to be lower.", "Without a U, the gap in r²SCAN of a compound with moments on an open d shell can be several times too narrow."], "on_the_method": {"known_error": "We have no test on magnets or on bands as narrow as its electrons', whose masses depend strongly on the functional, and whose real carriers often hop as small polarons."}}, "run_times": {"this_property": ["r²SCAN single point with band energies, 5 runs (30 atoms, 72 k-points, spin-polarised): from 72 s (bands at 36 k-points) to 5.4 min (bands at 320 k-points) on 16 vCPUs (Intel Xeon), summing to 17 min.", "BoltzTraP2, band interpolation and Boltzmann transport (30 atoms, 8 bands, 530 irreducible k-points): 4 s on 4 vCPUs (AMD EPYC).", "Together these used 4.5 vCPU-hours."]}}